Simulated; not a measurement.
{"formula": "Cs2TiP2", "space_group": "Ibam", "property": "spin–orbit splittings at the band edges", "method": {"name": "r²SCAN with spin–orbit coupling", "program": "dft", "known_error": "In our tests on 11 semiconductors with no atom heavier than tellurium, r²SCAN's split-off energies were typically 5% under the measured ones (in Carrier and Wei, arXiv:cond-mat/0403409), while its gaps are usually too narrow, and its spin splittings have had only one test against measurement (Sakano et al., arXiv:1205.3005)."}, "notes": ["The bands, and so the gap, were made self-consistent with spin–orbit coupling, with no atom moved.", "The crystal has an inversion, which with time reversal keeps every level twofold, so no band's spins are split.", "Coordinates of k are in the reciprocal axes of the conventional cell."], "caution": "The crystal's structure or ground state is in some doubt; see the notes after the results.", "values": {"r²SCAN_gap_without_the_coupling_eV": 0.62, "r²SCAN_gap_with_the_coupling_eV": 0.63, "valence_top_at": "zone-boundary point k = (0, 1, 0)", "conduction_bottom_at": "zone-boundary point k = (0, 1, 0)", "valence_spin_splitting_meV": 0, "valence_spin_splitting_coefficient_α_eV_Å": 0, "conduction_spin_splitting_meV": 0, "conduction_spin_splitting_coefficient_α_eV_Å": 0}, "structure": {"cell": {"a": 7.578, "b": 14.076, "c": 6.449}, "sites": [["Cs", "8j", 0.1449, 0.3451, 0], ["Ti", "4a", 0, 0, 0.25], ["P", "8j", 0.1645, 0.0892, 0]], "relaxed_in": "r²SCAN+rVV10", "starting_structure": "a calculated one from the Alexandria database"}, "ground_state": {"method": "r²SCAN+rVV10", "program": "dft", "energy_above_hull_meV_per_atom": 0, "magnetic_order": "none"}, "notes_on_the_results": {"notes": ["Without the coupling, neither edge is a threefold level that lies clear of the other bands, so no split-off energy is given.", "The remaining notes are on the crystal's structure and ground state.", "At its size, the gap in r²SCAN+rVV10 is typically 20 to 40% too narrow, by our tests, and can be under half the real one."]}, "run_times": {"this_property": ["r²SCAN single point, 2 runs (10 atoms): 11 s (32 k-points) and 15 s (120 k-points) on 4 vCPUs (Intel Xeon).", "r²SCAN single point with band energies (10 atoms, 75 k-points, bands at 80 k-points): 14 s on 16 vCPUs (Intel Xeon).", "r²SCAN single point with band energies (10 atoms, 75 k-points, bands at 4 k-points): 12 s on 4 vCPUs (Intel Xeon).", "r²SCAN+SOC single point with band energies (10 atoms, 48 k-points, with a search for the band edges over many further k-points): 22 s on 16 vCPUs (Intel Xeon).", "Together these used 12 vCPU-minutes."]}}